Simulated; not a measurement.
{"formula": "NaVTe2", "space_group": "C2/m", "property": "Bader charges", "method": {"name": "r²SCAN+rVV10, with Bader's analysis of the density", "program": "our DFT code", "known_error": "In our tests on over 100 crystals, our DFT code's and VASP's mean charges of an element differed by 0.01 e in the median, and by about 0.3 e at most, in perchlorates, where our DFT code's match a calculation with all the electrons."}, "notes": ["A Bader charge is not an oxidation state: in a salt it's usually smaller, and in an alloy it also counts how the atoms share the space.", "Our own script averages the atoms' charges, and gives any maximum of the density on a bond between two like atoms of a non-metal or metalloid to those atoms.", "Electrons between the atoms, as in an electride, count as an atom's unless the density has a maximum there.", "The values leave out spin–orbit coupling.", "The remaining notes are on the crystal's structure and ground state.", "r²SCAN+rVV10 can give a metal moments that are too large, or that the real one lacks, and can choose the wrong order."], "caution": "The crystal's structure or ground state is in some doubt; see the notes after the results.", "structure": {"cell": {"a": 7.248, "b": 3.846, "c": 7.421, "beta": 90.29}, "sites": [["Na", "2a", 0, 0, 0], ["V", "2c", 0, 0, 0.5], ["Te", "4i", 0.3222, 0, 0.2908]], "relaxed_in": "r²SCAN+rVV10", "starting_structure": "a calculated one, made by putting other elements into a structure from the Materials Project or the Crystallography Open Database and relaxing it with the learned potential PET-OMat"}, "values": {"mean_charges_e": {"Na": 0.84, "V": 1.19, "Te": -1.01}, "mean_basin_volumes_Å3": {"Na": 9.8, "V": 12.3, "Te": 40.6}}, "ground_state": {"method": "r²SCAN+rVV10", "program": "our DFT code", "energy_above_hull_meV_per_atom": 0, "magnetic_order": "ferromagnetic", "kind_of_order_is_decided_in_this_method": false}, "notes_on_the_results": {"notes": ["The remaining notes are on the crystal's structure and ground state.", "The crystal's relaxation began in space group P-3m1 with 4 atoms in the primitive cell, and didn't keep that symmetry.", "The magnetic order is undecided, since the lowest states are too close to rank with confidence."]}, "run_times": {"this_property": ["Our DFT code, r²SCAN+rVV10 single point with Bader charges (4 atoms, 2,160 k-points, spin-polarised): 65 s on 16 vCPUs (Intel Xeon)."]}}